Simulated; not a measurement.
{"formula": "CaRu2O6", "space_group": "Pnma", "property": "magnetocrystalline anisotropy and orbital moments", "method": {"name": "r²SCAN with spin–orbit coupling, in the projected form, by second variation, without the spins' canting", "program": "dft", "known_error": "On insulators with first-row d³ or high-spin d⁵ ions in our tests, it missed the measured anisotropy by up to 0.35 meV per magnetic atom. On eight of those in the DFT code, second variation missed by up to 0.13 meV, which was half of that crystal's measured value, and gave the wrong sign for one with a tiny anisotropy. r²SCAN has no unique form for spins that can tilt. On 60 random magnets with small cells, in the DFT code but with older PAW data and coarser k-meshes, the spin–orbit part in its multicollinear form, which we trust less, differed from the projected form's by a median of 21%, and had the other sign for 6."}, "notes": ["With 4d and 5d ions we have set three insulators against measurements, whose sizes are uncertain by a factor of two or three. For SrRu₂O₆ and NaOsO₃ r²SCAN gave the measured easy axis, but a smaller size, by up to about five times, or fifteen with canting left out. For (NH₄)₂ReF₆, with rubidium standing in for its ammonium, it gave about twice the size that a powder's susceptibility suggests, and the other sign.", "The anisotropy is for 0 K, and includes the dipolar energy. We haven't tested the orbital moments against measurements.", "An element's sites are numbered as they come in the structure.", "The remaining notes are on the crystal's structure and ground state.", "r²SCAN can choose the wrong magnetic order, or give one to a crystal that really has none."], "caution": "Some of these results are doubtful; see the notes after them.", "structure": {"cell": {"a": 10.782, "b": 7.309, "c": 5.294}, "sites": [["Ca", "4c", 0.0456, 0.25, 0.0452], ["Ru", "8d", 0.1394, 0.501, 0.5589], ["O", "4c", 0.1446, 0.25, 0.4457], ["O", "4c", 0.3744, 0.25, 0.1733], ["O", "8d", 0.0231, 0.5418, 0.2742], ["O", "8d", 0.2177, 0.0627, 0.8676]], "relaxed_in": "r²SCAN", "starting_structure": "a guess, made by putting other elements into another crystal's structure, and relaxing or resizing it with learned potentials"}, "values": {"anisotropy_constant_MJ_per_m3": 1.06, "anisotropy_energy_meV_per_magnetic_atom": 0.34, "easy_axis": "c", "hard_axis": "a", "direction_is_clear_of_the_known_error": false, "orbital_moments_μB": {"spins along c": {"Ru": -0.013, "O3": -0.002, "O4": 0.004}, "spins along b": {"Ru": -0.013, "O3": 0.0, "O4": 0.001}}}, "ground_state": {"method": "r²SCAN", "program": "dft", "energy_above_hull_meV_per_atom": 0, "magnetic_order": "antiferromagnetic"}, "notes_on_the_results": {"notes": ["In the calculated order, spins are opposed in all of the Ru–Ru pairs at 3.07 Å and in all at 3.56 Å. The real crystal's pattern can be another.", "Spin–orbit coupling is added to the collinear state by second variation. In r²SCAN the spin moments within atomic spheres are Ru ±1.26, O4 ±0.03 μB. Without spin–orbit coupling, and on a rough k-mesh, the gap is about 0.4 eV.", "The easiest direction comes out as c. Spins along b cost 0.344 meV per magnetic atom more, and along a, the hardest, 0.360. The barrier between the first two is K = 1.06 MJ/m³. In our tests on insulators semilocal functionals have missed by as much as this K, so which direction is easiest is in some doubt.", "In meV per magnetic atom, the energy along b less that along c is made of +0.342 from spin–orbit coupling in second variation and +0.002 from the dipolar fields between the atoms (without a sample's shape). Half the change in each element's spin–orbit energy is Ca −0.004, Ru +0.329, O +0.023. That splits what two elements cause together equally between them, and would add up to the first part if second order were exact.", "Orbital moments are means over a site's atoms, projected on orthogonalised (Löwdin) atomic orbitals, in second variation, and positive where parallel to the atom's spin.", "The dipolar part is summed over the spin density of the run without spin–orbit coupling. It leaves out each atom's field on itself, taking an atom to be all the points that lie nearest to it.", "In its projected form, r²SCAN sees the spin density only along the direction that is being tested, so a tilt of the spins away from that direction has no exchange field. Symmetry lets the spins cant when they lie along some of these directions. The projected form leaves out the energy of that canting, which can exceed the whole anisotropy, and reverse its sign. Second variation in the multicollinear form, which includes canting but can also give an ion a false anisotropy, above all one of spin ½, would make the whole energy along b less that along c +0.384 meV per magnetic atom, in place of +0.344.", "The finest k-mesh has 320 points, with a smearing of 0.05 eV. The directions are compared by their free energies at that smearing. The PAW data and the cutoff, of 594 eV, are the defaults of the DFT code.", "The remaining notes are on the crystal's structure and ground state.", "Without a U, the gap in r²SCAN of a compound with moments on an open d shell can be several times too narrow.", "The ground state leaves out spin–orbit coupling, which is strong on Ru, and can change or remove the moments, and with them the order and any gap."]}, "run_times": {"this_property": ["r²SCAN single point (36 atoms, 40 k-points, spin-polarised): 54 s on 8 vCPUs (Intel Xeon).", "NumPy and SciPy, dipolar sum over the spin density: 36 s on 8 vCPUs (Intel Xeon).", "r²SCAN single point with force-theorem magnetic anisotropy, continued from the converged state, 3 runs (36 atoms, 40 k-points, spin-polarised): from 1.7 min to 7.9 min (320-point k-mesh for the non-self-consistent bands) on 8 vCPUs (Intel Xeon), summing to 17 min.", "Together these used 2.4 vCPU-hours."]}}